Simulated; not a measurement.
{"material": "amorphous Hf₀.₈Al₀.₂O₁.₉ on monolayer WSe₂", "family": "amorphous insulators on monolayer channels", "design": {"channel": "WSe2", "host": "Hf", "guest": "Al", "share": 0.2, "nitrogen": 0}, "what": "one periodic stack of amorphous Hf₀.₈Al₀.₂O₁.₉ and monolayer WSe₂, with two interfaces", "formula": "Al8Hf32W12H8O80Se24", "method": "A stack is periodic, with one perfect trigonal prismatic sheet of 12 formula units between the two faces of a film of the insulator. The film was melted and quenched alone by the learned potential PET-MAD, with every mass set to 25 u, and four hydrogens on each face, which extra anions balance (two H₂O in an oxide). Restraints kept it within 21 Å, the anions apart, and each hydrogen on an anion near its face. That potential, with D3's dispersion, laid the sheet on the film and set the stack's height. Then r²SCAN+rVV10 relaxed its atoms for up to about eight steps at Γ, and r²SCAN at one other k-point lined up the sheet and the film's middle by the potentials at their atoms. The insulator's edges are medians over 6 cells of the glass alone, which PET-MAD quenched and r²SCAN relaxed. They are from PBE0 with 1/ε∞ of exact exchange, in one snapshot of PET-MAD's zero-point and 300 K vibrations. The sheet is cut from the 2H crystal, as r²SCAN+rVV10 relaxes that. Its edges are the free sheet's in HSE06, each moved as spin–orbit coupling moves r²SCAN's. The code is our DFT code, but for the crystal, the spin–orbit shifts and the glass's ε∞, which are VASP's.", "check_against_measurements": {"summary": "This method failed its check, against 20 barriers for holes by photoemission on MoS₂ and WS₂ of one or more layers. A change of insulator was 1.31 eV off (root mean square), where 0.5 was allowed and predicting no change gives 1.28. The values were 1.0 eV off, and the worst, one each of TiO₂ and ZnO, 2.5 eV. Three changes of channel on silica were 0.95 eV off, against 0.57. Six conduction edges by internal photoemission were from 0.4 eV too low to 1.4 eV too high. These figures are from before hydrogen was tethered to the anions in the melt. The channel's gap, which the barrier for electrons subtracts, is unchecked, as are the density, the permittivity and the bonds.", "properties": {}}, "caveats": ["The barriers rest on the dipoles of the film's faces, which the potential and the assumed amount of hydrogen set, and the standard errors leave that out. The potential feels no long-range field, and nothing keeps a film unpolarised. So a stack's barriers are for the film's middle, between faces whose own can differ by 2 eV. An insulator that is grown on a sheet may meet it quite differently, and its screening of the sheet's gap isn't included.", "A stack has a gap if r²SCAN gives it over 0.3 eV at its one k-point. The others are averaged in, and the mean is unsound if they are the majority.", "By our own rule, a cell is partly crystallised if its cations' strongest Bragg peak is over half a perfect crystal's. Glassy ones have 0.15 to 0.4 of it, and some lie between.", "The hybrid's gaps of these glasses can miss those of real films by about 2 eV either way. Silica's is 9.9 eV against a measured 8.9 (Afanas'ev and Stesmans, 2000).", "The quick quench leaves defects in some films, such as molecules of water, or silicon with under four anions."], "this_stack": {"electron_barrier_ev": 0.962, "hole_barrier_ev": 3.665, "r2scan_gap_at_one_k_point_ev": 2.296}, "mean_of_all_stacks": {"electron_barrier_ev": 1.504, "hole_barrier_ev": 3.123, "percent_with_a_gap": 100.0}, "partly_crystallised": false, "strongest_bragg_peak_of_the_cations": 0.272, "closest_pair_across_without_hydrogen": {"atoms": "Se–O", "angstrom": 3.06}, "hydrogens_on_no_anion": 0, "oxygens_with_two_or_more_hydrogens": 0, "quench_ps": 14.4, "structure_from_learned_potential": {"lattice_angstrom": [[11.424, 0.0, 0.0], [-5.712, 9.894, 0.0], [0.0, 0.0, 24.37]], "sites_fractional": [["W", 0.1706, 0.6482, 0.0665], ["Se", 0.8374, 0.3139, 0.9981], ["Se", 0.8375, 0.3155, 0.1348], ["W", 0.3372, 0.982, 0.0669], ["Se", 0.0046, 0.6493, 0.9982], ["Se", 0.0036, 0.6471, 0.1344], ["W", 0.1714, 0.1491, 0.0671], ["Se", 0.8372, 0.8157, 0.9989], ["Se", 0.8366, 0.8141, 0.1351], ["W", 0.3371, 0.4817, 0.0669], ["Se", 0.0038, 0.1479, 0.9992], ["Se", 0.0037, 0.1491, 0.135], ["W", 0.5039, 0.8156, 0.0671], ["Se", 0.171, 0.4818, 0.9984], ["Se", 0.1708, 0.4823, 0.1349], ["W", 0.5029, 0.314, 0.0663], ["Se", 0.1705, 0.982, 0.9989], ["Se", 0.1705, 0.9818, 0.1354], ["W", 0.6706, 0.6485, 0.0667], ["Se", 0.3366, 0.3151, 0.9985], ["Se", 0.3383, 0.3159, 0.1352], ["W", 0.8367, 0.9816, 0.0675], ["Se", 0.5039, 0.6486, 0.999], ["Se", 0.5041, 0.6486, 0.1351], ["W", 0.6708, 0.1487, 0.0671], ["Se", 0.3375, 0.8156, 0.9987], ["Se", 0.3363, 0.8148, 0.1347], ["W", 0.838, 0.4809, 0.0659], ["Se", 0.5039, 0.1476, 0.9984], ["Se", 0.5037, 0.1487, 0.1352], ["W", 0.0038, 0.8151, 0.0669], ["Se", 0.6704, 0.4818, 0.9982], ["Se", 0.6711, 0.48, 0.1331], ["W", 0.0041, 0.3158, 0.0668], ["Se", 0.6713, 0.9822, 0.9994], ["Se", 0.6697, 0.9818, 0.1355], ["O", 0.6881, 0.9269, 0.3726], ["Hf", 0.8644, 0.2825, 0.5089], ["Hf", 0.4848, 0.195, 0.6496], ["O", 0.92, 0.4278, 0.3625], ["O", 0.0119, 0.7476, 0.4538], ["Al", 0.1741, 0.9586, 0.6948], ["Al", 0.9086, 0.7246, 0.7272], ["Hf", 0.7396, 0.1633, 0.7407], ["O", 0.6088, 0.6324, 0.3552], ["Hf", 0.2362, 0.7408, 0.7438], ["O", 0.7302, 0.4961, 0.4508], ["O", 0.3783, 0.3505, 0.3644], ["Hf", 0.5426, 0.2195, 0.5008], ["O", 0.0242, 0.6613, 0.743], ["O", 0.0311, 0.3724, 0.4516], ["O", 0.8917, 0.2813, 0.6759], ["Hf", 0.2476, 0.3489, 0.3106], ["O", 0.9208, 0.53, 0.6201], ["O", 0.2878, 0.1749, 0.622], ["O", 0.7762, 0.7838, 0.7004], ["O", 0.9459, 0.0398, 0.6442], ["O", 0.3931, 0.7846, 0.6813], ["Hf", 0.9642, 0.5715, 0.2927], ["O", 0.4339, 0.3276, 0.6985], ["O", 0.743, 0.9953, 0.7143], ["Hf", 0.7691, 0.7203, 0.3035], ["O", 0.8192, 0.092, 0.4755], ["O", 0.046, 0.9675, 0.5558], ["Hf", 0.6006, 0.4644, 0.3887], ["O", 0.6846, 0.1012, 0.2663], ["O", 0.2138, 0.6607, 0.6092], ["Hf", 0.9764, 0.2245, 0.6225], ["O", 0.161, 0.4513, 0.3421], ["Hf", 0.9354, 0.4796, 0.7029], ["O", 0.6126, 0.0336, 0.8066], ["Hf", 0.0598, 0.652, 0.5595], ["O", 0.2941, 0.9612, 0.6456], ["O", 0.2936, 0.861, 0.4281], ["O", 0.4828, 0.2632, 0.4267], ["O", 0.2905, 0.0701, 0.3666], ["O", 0.6397, 0.3807, 0.6363], ["Hf", 0.576, 0.9218, 0.3012], ["O", 0.5091, 0.0338, 0.4793], ["O", 0.0066, 0.8407, 0.6702], ["O", 0.0504, 0.3611, 0.5587], ["Hf", 0.9218, 0.9931, 0.7247], ["O", 0.8059, 0.8391, 0.4302], ["O", 0.0999, 0.2142, 0.3811], ["Hf", 0.2437, 0.0344, 0.5639], ["O", 0.3364, 0.7623, 0.8083], ["O", 0.858, 0.1791, 0.3633], ["O", 0.349, 0.5122, 0.563], ["O", 0.7235, 0.2517, 0.4473], ["O", 0.5707, 0.7747, 0.7755], ["Al", 0.3399, 0.8407, 0.6163], ["O", 0.1819, 0.3389, 0.6574], ["O", 0.5386, 0.5542, 0.4541], ["O", 0.0711, 0.6996, 0.358], ["O", 0.2854, 0.3527, 0.4779], ["O", 0.4384, 0.7444, 0.3566], ["O", 0.5449, 0.3971, 0.5367], ["O", 0.9067, 0.7078, 0.5536], ["O", 0.7866, 0.854, 0.5366], ["Hf", 0.5871, 0.8016, 0.6977], ["Hf", 0.3677, 0.8125, 0.4908], ["Hf", 0.5539, 0.7219, 0.4151], ["O", 0.9337, 0.1484, 0.7714], ["O", 0.6608, 0.5807, 0.249], ["O", 0.0718, 0.0006, 0.4316], ["O", 0.2309, 0.9081, 0.7497], ["Hf", 0.2591, 0.2017, 0.4245], ["Hf", 0.6761, 0.9439, 0.5499], ["O", 0.5476, 0.8535, 0.891], ["Hf", 0.6596, 0.0548, 0.4274], ["O", 0.6007, 0.3076, 0.3347], ["O", 0.8293, 0.3537, 0.7631], ["O", 0.8047, 0.5825, 0.3526], ["Hf", 0.9335, 0.8547, 0.4891], ["O", 0.8298, 0.3977, 0.2599], ["O", 0.7152, 0.3015, 0.5481], ["Hf", 0.8484, 0.825, 0.6124], ["O", 0.4148, 0.8172, 0.2576], ["Al", 0.258, 0.2453, 0.6798], ["O", 0.5785, 0.8661, 0.4732], ["Al", 0.5106, 0.8455, 0.8223], ["Al", 0.4693, 0.1612, 0.3672], ["Al", 0.445, 0.464, 0.5135], ["O", 0.7773, 0.5551, 0.7188], ["Hf", 0.2856, 0.5459, 0.645], ["Hf", 0.6087, 0.5146, 0.6796], ["Hf", 0.2967, 0.6419, 0.2958], ["O", 0.8083, 0.1365, 0.5748], ["O", 0.4631, 0.1237, 0.5743], ["O", 0.2343, 0.8515, 0.5506], ["Hf", 0.153, 0.8758, 0.3954], ["O", 0.934, 0.721, 0.2583], ["O", 0.1303, 0.6121, 0.2579], ["O", 0.6677, 0.8183, 0.2667], ["O", 0.4705, 0.867, 0.5692], ["O", 0.5826, 0.1347, 0.6969], ["O", 0.9186, 0.9135, 0.3242], ["O", 0.5516, 0.0647, 0.3589], ["O", 0.1471, 0.5405, 0.7047], ["O", 0.3081, 0.1249, 0.4933], ["O", 0.9187, 0.5014, 0.5085], ["O", 0.6773, 0.8551, 0.6201], ["O", 0.176, 0.6353, 0.5019], ["O", 0.6992, 0.6191, 0.6115], ["Al", 0.0155, 0.333, 0.3804], ["Hf", 0.7463, 0.257, 0.3151], ["Hf", 0.9058, 0.0147, 0.3839], ["O", 0.3686, 0.6407, 0.46], ["O", 0.9511, 0.8586, 0.778], ["Hf", 0.2044, 0.4755, 0.4985], ["O", 0.471, 0.5919, 0.6765], ["O", 0.1613, 0.1995, 0.2594], ["O", 0.3465, 0.5145, 0.2666], ["O", 0.1463, 0.0962, 0.7172], ["Hf", 0.9106, 0.555, 0.4222], ["Hf", 0.7496, 0.4913, 0.5652], ["H", 0.0119, 0.8075, 0.2504], ["H", 0.6869, 0.5305, 0.2253], ["H", 0.6091, 0.7533, 0.2395], ["H", 0.1069, 0.1704, 0.2268], ["H", 0.4878, 0.7789, 0.9137], ["H", 0.6089, 0.0793, 0.8393], ["H", 0.0373, 0.887, 0.7956], ["H", 0.013, 0.2215, 0.7878]]}, "structure_after_r2scan": {"lattice_angstrom": [[11.424, 0.0, 0.0], [-5.712, 9.894, 0.0], [0.0, 0.0, 24.37]], "sites_fractional": [["W", 0.1514, 0.5909, 0.0721], ["Se", 0.8186, 0.2572, 0.0032], ["Se", 0.8186, 0.2585, 0.1406], ["W", 0.3187, 0.9244, 0.0723], ["Se", 0.9853, 0.5917, 0.0031], ["Se", 0.9837, 0.5905, 0.1399], ["W", 0.1522, 0.0919, 0.0725], ["Se", 0.8183, 0.7588, 0.0033], ["Se", 0.8172, 0.7577, 0.1401], ["W", 0.3185, 0.4248, 0.0722], ["Se", 0.9854, 0.0914, 0.004], ["Se", 0.9848, 0.0916, 0.1409], ["W", 0.4853, 0.7584, 0.0721], ["Se", 0.1518, 0.4245, 0.0036], ["Se", 0.1519, 0.4252, 0.141], ["W", 0.4841, 0.2567, 0.0716], ["Se", 0.1521, 0.9252, 0.004], ["Se", 0.1514, 0.9241, 0.1408], ["W", 0.6514, 0.5915, 0.0715], ["Se", 0.3177, 0.2578, 0.0035], ["Se", 0.3199, 0.2588, 0.1407], ["W", 0.8183, 0.9249, 0.0724], ["Se", 0.4846, 0.5917, 0.0033], ["Se", 0.4857, 0.5917, 0.1405], ["W", 0.652, 0.0917, 0.0721], ["Se", 0.318, 0.7577, 0.0038], ["Se", 0.3179, 0.7569, 0.1407], ["W", 0.8188, 0.4241, 0.0713], ["Se", 0.4849, 0.0902, 0.0033], ["Se", 0.4852, 0.0912, 0.1409], ["W", 0.9844, 0.7578, 0.0718], ["Se", 0.6512, 0.4241, 0.0031], ["Se", 0.6517, 0.4235, 0.1391], ["W", 0.9852, 0.2584, 0.0722], ["Se", 0.6532, 0.9255, 0.004], ["Se", 0.6513, 0.9255, 0.1408], ["O", 0.6978, 0.9452, 0.3722], ["Hf", 0.8693, 0.2968, 0.509], ["Hf", 0.5045, 0.226, 0.6513], ["O", 0.9286, 0.4411, 0.3597], ["O", 0.0136, 0.7567, 0.4413], ["Al", 0.1808, 0.9855, 0.685], ["Al", 0.9145, 0.7452, 0.7267], ["Hf", 0.7561, 0.1885, 0.7406], ["O", 0.6241, 0.6502, 0.3564], ["Hf", 0.2487, 0.7815, 0.7334], ["O", 0.734, 0.5055, 0.4523], ["O", 0.3892, 0.3713, 0.3645], ["Hf", 0.5421, 0.2331, 0.5016], ["O", 0.0393, 0.6935, 0.7379], ["O", 0.0331, 0.3851, 0.4521], ["O", 0.9025, 0.3047, 0.6736], ["Hf", 0.2669, 0.3902, 0.3115], ["O", 0.9338, 0.5534, 0.6168], ["O", 0.2768, 0.1368, 0.6404], ["O", 0.7679, 0.7892, 0.6979], ["O", 0.9494, 0.0575, 0.6422], ["O", 0.4063, 0.805, 0.6754], ["Hf", 0.9663, 0.5781, 0.2887], ["O", 0.4419, 0.3515, 0.6926], ["O", 0.7515, 0.0171, 0.7109], ["Hf", 0.7746, 0.7313, 0.3002], ["O", 0.8241, 0.1077, 0.4762], ["O", 0.0544, 0.9812, 0.5551], ["Hf", 0.6081, 0.4785, 0.3879], ["O", 0.6956, 0.1082, 0.2678], ["O", 0.2343, 0.6666, 0.5946], ["Hf", 0.9832, 0.2421, 0.6214], ["O", 0.1743, 0.4749, 0.3507], ["Hf", 0.9487, 0.5049, 0.6996], ["O", 0.6239, 0.0615, 0.8048], ["Hf", 0.0712, 0.6687, 0.5545], ["O", 0.2395, 0.8991, 0.6341], ["O", 0.3072, 0.8832, 0.4214], ["O", 0.4868, 0.2744, 0.4263], ["O", 0.2966, 0.0873, 0.3641], ["O", 0.6548, 0.4068, 0.6351], ["Hf", 0.5777, 0.9306, 0.3018], ["O", 0.5166, 0.0531, 0.478], ["O", 0.0034, 0.8712, 0.6729], ["O", 0.0576, 0.3795, 0.5584], ["Hf", 0.9281, 0.0109, 0.7242], ["O", 0.813, 0.8538, 0.4289], ["O", 0.1042, 0.2286, 0.3819], ["Hf", 0.2482, 0.0346, 0.5629], ["O", 0.3407, 0.7957, 0.799], ["O", 0.8652, 0.1937, 0.3639], ["O", 0.3555, 0.5187, 0.5622], ["O", 0.7363, 0.2724, 0.4456], ["O", 0.5755, 0.8026, 0.7741], ["Al", 0.3492, 0.8415, 0.6121], ["O", 0.192, 0.3491, 0.654], ["O", 0.5469, 0.5665, 0.4532], ["O", 0.1217, 0.7203, 0.3449], ["O", 0.2896, 0.3689, 0.4748], ["O", 0.449, 0.7633, 0.3614], ["O", 0.5468, 0.4098, 0.537], ["O", 0.9175, 0.7239, 0.5472], ["O", 0.8018, 0.8792, 0.533], ["Hf", 0.5971, 0.8229, 0.6964], ["Hf", 0.372, 0.8274, 0.4853], ["Hf", 0.5669, 0.7386, 0.4158], ["O", 0.9355, 0.166, 0.7711], ["O", 0.6658, 0.5703, 0.2562], ["O", 0.081, 0.0143, 0.4296], ["O", 0.262, 0.958, 0.7383], ["Hf", 0.2635, 0.2147, 0.423], ["Hf", 0.6853, 0.9633, 0.5463], ["O", 0.5303, 0.8793, 0.889], ["Hf", 0.6686, 0.074, 0.4258], ["O", 0.6089, 0.3241, 0.3351], ["O", 0.8469, 0.3797, 0.761], ["O", 0.8245, 0.6023, 0.3539], ["Hf", 0.9453, 0.8687, 0.4851], ["O", 0.8276, 0.4042, 0.2582], ["O", 0.7165, 0.3152, 0.5474], ["Hf", 0.8557, 0.8483, 0.609], ["O", 0.3995, 0.8501, 0.2694], ["Al", 0.2615, 0.2565, 0.6838], ["O", 0.5872, 0.886, 0.4706], ["Al", 0.5109, 0.8734, 0.8192], ["Al", 0.4752, 0.1767, 0.3657], ["Al", 0.4488, 0.4767, 0.5112], ["O", 0.7907, 0.5754, 0.7156], ["Hf", 0.296, 0.5563, 0.641], ["Hf", 0.6251, 0.5461, 0.676], ["Hf", 0.282, 0.672, 0.3049], ["O", 0.8141, 0.1542, 0.5747], ["O", 0.4612, 0.1374, 0.5781], ["O", 0.2335, 0.8651, 0.5327], ["Hf", 0.1628, 0.8853, 0.3867], ["O", 0.9444, 0.7358, 0.2588], ["O", 0.1233, 0.5961, 0.254], ["O", 0.6519, 0.8095, 0.2672], ["O", 0.4768, 0.8869, 0.5634], ["O", 0.5972, 0.1603, 0.696], ["O", 0.9197, 0.9288, 0.3204], ["O", 0.5605, 0.0834, 0.3582], ["O", 0.1572, 0.5673, 0.6956], ["O", 0.3139, 0.146, 0.496], ["O", 0.9227, 0.5139, 0.5086], ["O", 0.6836, 0.873, 0.6164], ["O", 0.1723, 0.6462, 0.4902], ["O", 0.7106, 0.6406, 0.6064], ["Al", 0.0234, 0.3454, 0.3814], ["Hf", 0.7514, 0.2667, 0.3141], ["Hf", 0.9127, 0.0293, 0.3813], ["O", 0.3823, 0.6557, 0.4643], ["O", 0.9386, 0.8683, 0.7792], ["Hf", 0.2103, 0.4918, 0.4977], ["O", 0.4801, 0.6118, 0.6742], ["O", 0.1679, 0.2465, 0.26], ["O", 0.36, 0.5634, 0.2744], ["O", 0.1389, 0.1181, 0.7225], ["Hf", 0.9114, 0.5562, 0.4225], ["Hf", 0.7585, 0.5096, 0.561], ["H", 0.0113, 0.8096, 0.2369], ["H", 0.6705, 0.5109, 0.2294], ["H", 0.5754, 0.729, 0.2512], ["H", 0.0951, 0.172, 0.2411], ["H", 0.4555, 0.8161, 0.9109], ["H", 0.6232, 0.1056, 0.8386], ["H", 0.0165, 0.8986, 0.8027], ["H", 0.014, 0.2348, 0.7897]]}, "definitions": "The barrier for holes is the channel's valence edge less the insulator's, and that for electrons is the insulator's conduction edge less the channel's. By our own rule, the glass's valence edge passes over one filled level for every 20 anions, which in oxides usually puts it 0.2 to 0.7 eV under the highest, and with nitrogen can put it further. Its conduction edge passes over up to as many empty levels that are spread over fewer than ten atoms.", "run_times": ["r²SCAN and HSE06 on the channel in our DFT code, 2 runs (3 to 12 atoms): 24 to 45 s each on 16 vCPUs (AMD EPYC, Intel Xeon).", "melt, quench and vibrations of the glass with PET-MAD, 6 runs (116 atoms): 1,861 to 2,797 s each on 4 vCPUs (AMD EPYC).", "r²SCAN relaxation of the glass in our DFT code, 6 runs (116 atoms): 190 to 754 s each on 16 vCPUs (AMD EPYC, Intel Xeon).", "levels of the glass in our DFT code, once with HSE06 and twice with dielectric-dependent PBE0, 6 runs (116 atoms): 586 to 992 s each on 16 vCPUs (AMD EPYC, Intel Xeon).", "melt and quench of the film with PET-MAD, 16 runs (128 atoms): 2,129 to 2,770 s each on 4 vCPUs (AMD EPYC).", "relaxation of the sheet on the film with PET-MAD and D3, 16 runs (164 atoms): 267 to 908 s each on 4 vCPUs (AMD EPYC, Intel Xeon).", "r²SCAN+rVV10 relaxation of the stack in our DFT code, 16 runs (164 atoms): 98 to 241 s each on 16 vCPUs (AMD EPYC, Intel Xeon)."]}